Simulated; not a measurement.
{"formula": "C12H14O2", "space_group": "P-1", "property": "electric field gradients and quadrupole couplings", "method": {"name": "r²SCAN+rVV10", "program": "dft", "known_error": "In our tests on 74 crystals, 83 quadrupole couplings of various elements lay typically 10% from the measured ones, and within 25% four times in five, though small ones can be far off."}, "notes": ["The gradients are for atoms at rest. Vzz is the tensor's principal value of largest size. A coupling is the size of eQVzz/h, for the isotope's tabulated quadrupole moment Q (Stone, IAEA, INDC(NDS)-0833, 2021). A site's number counts its element's sites in the structure's order.", "Our tests had no ²H. Where water or a CH₃, NH₃ or NH₄ group turns, a measured coupling is an average, and can be far smaller.", "The remaining notes are on the crystal's structure and ground state.", "In a crystal of molecules, the gap in r²SCAN+rVV10 was typically 35 to 45% narrower than by G₀W₀ in our tests."], "values": {"sites": {"C1": {"Vzz_1e21_V_per_m2": 2.01, "asymmetry": 0.31}, "C2": {"Vzz_1e21_V_per_m2": 0.53, "asymmetry": 0.74}, "C3": {"Vzz_1e21_V_per_m2": -3.67, "asymmetry": 0.08}, "C4": {"Vzz_1e21_V_per_m2": 2.34, "asymmetry": 0.31}, "C5": {"Vzz_1e21_V_per_m2": 3.34, "asymmetry": 0.12}, "C6": {"Vzz_1e21_V_per_m2": 4.89, "asymmetry": 0.19}, "C7": {"Vzz_1e21_V_per_m2": 3.2, "asymmetry": 0.17}, "C8": {"Vzz_1e21_V_per_m2": 2.16, "asymmetry": 0.29}, "C9": {"Vzz_1e21_V_per_m2": 2.45, "asymmetry": 0.44}, "C10": {"Vzz_1e21_V_per_m2": 4.72, "asymmetry": 0.06}, "C11": {"Vzz_1e21_V_per_m2": 0.82, "asymmetry": 0.04}, "C12": {"Vzz_1e21_V_per_m2": 3.87, "asymmetry": 0.34}, "H1": {"Vzz_1e21_V_per_m2": 2.76, "asymmetry": 0.02, "isotope": "2H", "quadrupole_coupling_size_MHz": 0.191, "highest_NQR_line_MHz": 0.144}, "H2": {"Vzz_1e21_V_per_m2": 2.83, "asymmetry": 0.03, "isotope": "2H", "quadrupole_coupling_size_MHz": 0.196, "highest_NQR_line_MHz": 0.148}, "H3": {"Vzz_1e21_V_per_m2": 2.79, "asymmetry": 0.07, "isotope": "2H", "quadrupole_coupling_size_MHz": 0.193, "highest_NQR_line_MHz": 0.148}, "H4": {"Vzz_1e21_V_per_m2": 2.71, "asymmetry": 0.06, "isotope": "2H", "quadrupole_coupling_size_MHz": 0.187, "highest_NQR_line_MHz": 0.143}, "H5": {"Vzz_1e21_V_per_m2": 2.94, "asymmetry": 0.09, "isotope": "2H", "quadrupole_coupling_size_MHz": 0.203, "highest_NQR_line_MHz": 0.157}, "H6": {"Vzz_1e21_V_per_m2": 2.83, "asymmetry": 0.03, "isotope": "2H", "quadrupole_coupling_size_MHz": 0.195, "highest_NQR_line_MHz": 0.148}, "H7": {"Vzz_1e21_V_per_m2": 2.79, "asymmetry": 0.03, "isotope": "2H", "quadrupole_coupling_size_MHz": 0.193, "highest_NQR_line_MHz": 0.146}, "H8": {"Vzz_1e21_V_per_m2": 2.81, "asymmetry": 0.07, "isotope": "2H", "quadrupole_coupling_size_MHz": 0.194, "highest_NQR_line_MHz": 0.149}, "H9": {"Vzz_1e21_V_per_m2": 2.63, "asymmetry": 0.07, "isotope": "2H", "quadrupole_coupling_size_MHz": 0.182, "highest_NQR_line_MHz": 0.14}, "H10": {"Vzz_1e21_V_per_m2": 2.79, "asymmetry": 0.03, "isotope": "2H", "quadrupole_coupling_size_MHz": 0.193, "highest_NQR_line_MHz": 0.146}, "H11": {"Vzz_1e21_V_per_m2": 2.86, "asymmetry": 0.07, "isotope": "2H", "quadrupole_coupling_size_MHz": 0.198, "highest_NQR_line_MHz": 0.151}, "H12": {"Vzz_1e21_V_per_m2": 2.74, "asymmetry": 0.04, "isotope": "2H", "quadrupole_coupling_size_MHz": 0.189, "highest_NQR_line_MHz": 0.143}, "H13": {"Vzz_1e21_V_per_m2": 2.66, "asymmetry": 0.07, "isotope": "2H", "quadrupole_coupling_size_MHz": 0.184, "highest_NQR_line_MHz": 0.141}, "H14": {"Vzz_1e21_V_per_m2": 2.62, "asymmetry": 0.07, "isotope": "2H", "quadrupole_coupling_size_MHz": 0.181, "highest_NQR_line_MHz": 0.139}, "O1": {"Vzz_1e21_V_per_m2": -17.8, "asymmetry": 0.17, "Vzz_axis": "at 89° to its shortest bond (to C)", "isotope": "17O", "quadrupole_coupling_size_MHz": 11.0, "highest_NQR_line_MHz": 3.29}, "O2": {"Vzz_1e21_V_per_m2": 16.6, "asymmetry": 0.62, "Vzz_axis": "at 29° to its shortest bond (to C)", "isotope": "17O", "quadrupole_coupling_size_MHz": 10.3, "highest_NQR_line_MHz": 2.9}}}, "structure": {"cell": {"a": 5.523, "b": 7.9, "c": 11.735, "alpha": 102.84, "beta": 101.51, "gamma": 98.99}, "sites": [["C", "2i", 0.0538, 0.0258, 0.3411], ["C", "2i", 0.0576, 0.2705, 0.0735], ["C", "2i", 0.0487, 0.2004, 0.3986], ["C", "2i", 0.1517, 0.7232, 0.6441], ["C", "2i", 0.1444, 0.0728, 0.7549], ["C", "2i", 0.1641, 0.6415, 0.9489], ["C", "2i", 0.3484, 0.8233, 0.7387], ["C", "2i", 0.3523, 0.0007, 0.7956], ["C", "2i", 0.3899, 0.7307, 0.044], ["C", "2i", 0.4288, 0.2336, 0.5507], ["C", "2i", 0.4249, 0.6253, 0.3372], ["C", "2i", 0.4295, 0.9009, 0.1091], ["H", "2i", -0.0321, 0.8063, 0.8612], ["H", "2i", 0.0793, 0.1821, -0.0077], ["H", "2i", 0.1512, 0.5868, 0.6006], ["H", "2i", 0.1386, 0.2085, 0.7969], ["H", "2i", 0.2105, 0.9666, 0.3713], ["H", "2i", 0.2283, 0.3737, 0.1126], ["H", "2i", 0.2644, 0.668, 0.2897], ["H", "2i", 0.2846, 0.9761, 0.09], ["H", "2i", 0.3481, 0.112, 0.5719], ["H", "2i", 0.3518, 0.5044, 0.3607], ["H", "2i", 0.5048, 0.7641, 0.7702], ["H", "2i", 0.4537, 0.4051, 0.7243], ["H", "2i", 0.4692, 0.3493, 0.9413], ["H", "2i", 0.4542, 0.7986, 0.5128], ["O", "2i", 0.1541, 0.4926, 0.885], ["O", "2i", 0.2258, 0.3052, 0.4952]], "relaxed_in": "r²SCAN+rVV10", "starting_structure": "a measured one from the Crystallography Open Database"}, "ground_state": {"method": "r²SCAN+rVV10", "program": "dft", "energy_above_hull_meV_per_atom": 168, "magnetic_order": "none"}, "notes_on_the_results": {"notes": ["By Löwdin's projections, O1's p orbital along the axis of Vzz holds 1.86 electrons, and the two across it 1.45 each on average; O2's p orbital along the axis of Vzz holds 1.26 electrons, and the two across it 1.72 each on average. These counts move charge from anions to cations, so they compare only between sites with like neighbours, and to about 0.03 electron. In our tests such counts followed large changes of a gradient, but not always those of about 10%.", "The remaining notes are on the crystal's structure and ground state.", "Its volume ends 9% smaller than in the measured structure from which it began. The calculation leaves out thermal and zero-point expansion."]}, "run_times": {"this_property": ["r²SCAN+rVV10 single point with electric field gradients (56 atoms, 105 k-points): 21 s on 16 vCPUs (AMD EPYC).", "r²SCAN+rVV10 single point (56 atoms, 105 k-points): 37 s on 16 vCPUs (AMD EPYC).", "Together these used 15 vCPU-minutes."]}}